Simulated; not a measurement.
{"formula": "VMnRuPt", "space_group": "Pmmm", "property": "orbital make-up of the electronic states", "method": {"name": "r²SCAN, with Löwdin's projections of the states", "program": "our DFT code", "known_error": "In our tests on 61 crystals, our DFT code and VASP agreed within 0.05 eV on a centre and 1 point on a share nine times in ten, but another choice of orbitals often changes a share by 10 to 60% of itself, and typically moves a centre by 0.1 eV, or by 0.3 for an early metal's d and 0.7 for a metal's p."}, "notes": ["Our DFT code projects the states on free atoms' orbitals, made orthogonal by Löwdin's method, and our own script averages over energy, so counts and shares are approximate.", "A shell's centre is the mean energy of the middle 80% of its filled states, over all its element's atoms, and its marks are the means around their 10% and 90% points. Its count includes its share of the bonds, so a formally empty shell has one too.", "Energies are from the Fermi level, and states are counted down to −12 eV, or −17 for V 3d. A shell may have gaps between its marks, so its centre is a mean and needn't be a level. Weight in a distant band can pull a mark far out, and the centre too.", "Densities of states are of both spins, and are converged to about 5%, except beside narrow peaks and in dips. Those at the Fermi level are averaged over about 0.1 eV, so beside a steep edge they take in its tail.", "The rest of the states lies in shells that aren't named, such as most elements' outer s, or in no orbital, as between the atoms. Most metals' empty p shells aren't projected on, so their neighbours' counts and shares take in part of that weight.", "These states are calculated without spin–orbit coupling, which would split Pt 5d.", "The remaining notes are on the crystal's structure and ground state.", "r²SCAN can give a metal moments that are too large, or that the real one lacks, and can choose the wrong order."], "structure": {"cell": {"a": 3.534, "b": 3.873, "c": 4.095}, "sites": [["V", "1a", 0, 0, 0], ["Mn", "1g", 0, 0.5, 0.5], ["Ru", "1f", 0.5, 0.5, 0], ["Pt", "1d", 0.5, 0, 0.5]], "relaxed_in": "r²SCAN", "starting_structure": "a calculated one from the Alexandria database"}, "values": {"filled_shells": {"V 3d": {"electrons_per_atom": 3.8, "centre_eV": -2.15, "lower_mark_eV": -5.0, "upper_mark_eV": -0.3}, "Mn 3d": {"electrons_per_atom": 5.5, "centre_eV": -2.85, "lower_mark_eV": -5.0, "upper_mark_eV": -0.9}, "Ru 4d": {"electrons_per_atom": 7.4, "centre_eV": -2.61, "lower_mark_eV": -5.1, "upper_mark_eV": -0.8}, "Pt 5d": {"electrons_per_atom": 8.9, "centre_eV": -4.06, "lower_mark_eV": -5.5, "upper_mark_eV": -1.5}}, "states_at_the_fermi_level_per_eV_per_atom": 1.04, "mean_states_per_eV_per_atom_in_ranges_from_the_fermi_level": {"−1.5 to 0 eV": 0.98, "−0.3 to 0 eV": 1.01, "0 to 0.3 eV": 0.92, "0 to 1.5 eV": 0.75}, "shares_at_the_fermi_level_percent": {"V 3d": 30, "Ru 4d": 27, "Mn 3d": 20, "Pt 5d": 14, "the rest": 9}, "states_at_the_fermi_level_per_eV_per_atom_of_its_element": {"V 3d": 1.26, "Mn 3d": 0.84, "Ru 4d": 1.1, "Pt 5d": 0.56}}, "ground_state": {"method": "r²SCAN", "program": "our DFT code", "energy_above_hull_meV_per_atom": 137, "magnetic_order": "ferrimagnetic"}, "notes_on_the_results": {"notes": ["Within 1.5 eV of the Fermi level the density of states, per eV and atom and averaged over about 0.1 eV, is highest (1.26) at −1.40 eV. Within 1.5 eV of the Fermi level it is lowest (0.46) at +0.95 eV."]}, "run_times": {"this_property": ["Our DFT code, r²SCAN single point with density of states (4 atoms, 810 k-points, 5,168-point k-mesh for the density of states, spin-polarised): 23 s on 16 vCPUs (AMD EPYC)."]}}